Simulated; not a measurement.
{"formula": "La6PtZn5", "space_group": "Cmmm", "property": "electric field gradients and quadrupole couplings", "method": {"name": "r²SCAN", "program": "dft", "known_error": "These runs use's own PAW data, which differ from the ground state's."}, "notes": ["The gradients are for atoms at rest. Vzz is the tensor's principal value of largest size. A coupling is the size of eQVzz/h, for the isotope's tabulated quadrupole moment Q (Stone, IAEA, INDC(NDS)-0833, 2021). A site's number counts its element's sites in the structure's order.", "Spin–orbit coupling is left out, which can move the gradients at and beside Pt. In our tests it moved some heavy elements' by next to nothing, and Bi's in Bi₂Se₃ by over half.", "We haven't compared a gradient at Pt with measurement, so the known error doesn't cover it."], "caution": "Some of these results are doubtful; see the notes after them.", "values": {"sites": {"La1": {"Vzz_1e21_V_per_m2": 2.79, "asymmetry": 0.85, "isotope": "139La", "quadrupole_coupling_size_MHz": 13.9, "highest_NQR_line_MHz": 2.74}, "La2": {"Vzz_1e21_V_per_m2": -2.24, "asymmetry": 0.57, "isotope": "139La", "quadrupole_coupling_size_MHz": 11.1, "highest_NQR_line_MHz": 2.31}, "Pt": {"Vzz_1e21_V_per_m2": -6.75, "asymmetry": 0.47, "Vzz_axis": "along a"}, "Zn1": {"Vzz_1e21_V_per_m2": 3.13, "asymmetry": 0.29, "isotope": "67Zn", "quadrupole_coupling_size_MHz": 9.22, "highest_NQR_line_MHz": 2.72}, "Zn2": {"Vzz_1e21_V_per_m2": -0.48, "asymmetry": 0.32, "isotope": "67Zn", "quadrupole_coupling_size_MHz": 1.41, "highest_NQR_line_MHz": 0.415}, "Zn3": {"Vzz_1e21_V_per_m2": 0.27, "asymmetry": 0.49, "isotope": "67Zn", "quadrupole_coupling_size_MHz": 0.788, "highest_NQR_line_MHz": 0.227}}}, "structure": {"cell": {"a": 5.283, "b": 15.905, "c": 7.448}, "sites": [["La", "4k", 0, 0, 0.2405], ["La", "8n", 0, 0.3394, 0.2473], ["Pt", "2b", 0.5, 0, 0], ["Zn", "2c", 0.5, 0, 0.5], ["Zn", "4i", 0, 0.1791, 0], ["Zn", "4j", 0, 0.174, 0.5]], "relaxed_in": "r²SCAN", "starting_structure": "a calculated one from the Alexandria database"}, "ground_state": {"method": "r²SCAN", "program": "dft", "energy_above_hull_meV_per_atom": 26, "magnetic_order": "none"}, "notes_on_the_results": {"notes": ["At Pt, a coarser mesh of k-points changes the gradient by 6%.", "By Löwdin's projections in the DFT code, Pt's d orbitals hold 8.98 electrons, and dxy + dx²−y² − (dxz + dyz)/2 − dz² is −0.02, with z along the axis of Vzz. These counts move charge from anions to cations, so they compare only between sites with like neighbours, and to about 0.03 electron. A positive imbalance makes Vzz more positive, but uneven p orbitals, which aren't counted, often outweigh it.", "The gradient at Pt is what is left of large parts that cancel.", "At La1, La2, Zn1, Zn2 and Zn3, a coarser mesh of k-points may change the gradient by up to a quarter, or by 0.04 × 10²¹ V/m² where it is small.", "Where the asymmetry is near 1, Vzz's sign and axis say little."]}, "run_times": {"this_property": ["r²SCAN single point with electric field gradients (12 atoms, 576 k-points): 76 s on 4 vCPUs (Intel Xeon).", "r²SCAN single point with electric field gradients on a coarser k-mesh as a check (12 atoms, 320 k-points): 64 s on 4 vCPUs (Intel Xeon).", "r²SCAN single point (12 atoms, 320 k-points): 21 s on 16 vCPUs (AMD EPYC).", "Together these used 15 vCPU-minutes."]}}